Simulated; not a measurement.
{"property": "adsorption energy", "adsorbate": "HNEt2", "adsorbate_name": "diethylamine", "adsorbate_formula": "C4H11N", "surface": "α-cristobalite SiO₂(101) with 4.9 single silanols per nm²", "series": ["Adsorption of the secondary amines on α-cristobalite SiO₂(101) with 4.9 single silanols per nm², changing the alkyl groups", "Adsorption of HNEt2 on hydroxylated crystalline oxides, changing the oxide", "Adsorption of HNEt2 on hydroxylated SiO₂, changing its form and face", "Adsorption of HNEt2 on the metals, nitrides and oxides that meet in selective deposition, changing the surface"], "definition": "The energy of the slab with one adsorbate, less those of the relaxed clean slab and the free adsorbate, so that a negative one means binding. It has no zero-point, thermal or spin–orbit term.", "method": "Plane-wave PAW DFT, with a dipole correction and Gaussian smearing of 0.01 eV, extrapolated to none. r²SCAN+rVV10 relaxed the slabs at a cutoff of 570 eV with the Γ point. rev-vdW-DF2, RPBE-D3, HSE06-D3 and ωB97M-V are self-consistent single points on those structures, at 510 eV (570 for ωB97M-V). D3 is the dftd3 library's, with zero damping for RPBE and Becke–Johnson damping for HSE06. The free adsorbate is in a box, at Γ, relaxed from a conformer that the learned potential OrbMol chose. The DFT code's cutoffs are the middle of a smooth edge, and its single points have its search for lower electronic states. The slab's runs have no spin, and that with the adsorbate was tested for a magnetic state.", "slab": "The slab was cut from the bulk crystal, with two sheets of tetrahedra. Its lowest layers are held at the bulk's places, and their cut bonds are capped with H. Its top was annealed with the learned potential PET-MAD-S 1.6, and r²SCAN+rVV10 then chose among several forms. Its cell has 64 O, 32 Si and 16 H, and one adsorbate on one side, which is 0.61 per nm².", "search": "The learned potential PET-MAD with D3 and another learned potential proposed poses from 240 starts and 48 further moves. DFT took a few steps in 10 trials, and went on to relax 7. The search was for the whole molecule, and didn't look for its reactions, whose products may lie much lower. Starts were put in contact, so a barrier may lie between the gas and a structure here.", "known_errors": "Against 14 measured energies of small molecules on hydroxylated silica, r²SCAN+rVV10 failed our check. It missed them by 0.51 eV on average (95% of their mean), mostly binding too strongly, and changes between like cases by 0.30 eV (326%). The other methods' errors in the energies were 83% in rev-vdW-DF2, 78% in RPBE-D3, 101% in HSE06-D3 and 93% in ωB97M-V. All but one of those cases set a powder against the best site of a small patch of glass, which has deep hollows and strained Si. They leave out additions across a Si–O bond, by a rule made after the first results. On quartz, the one crystal, r²SCAN+rVV10's error was 5%. In 76 adsorptions of molecules on silicon and, less often, its oxide and nitride, mostly weak ones, the mean differences from our values corrected to CCSD(T) were 8% (0.05 eV) for r²SCAN+rVV10, 10% for rev-vdW-DF2, 12% for ωB97M-V, 15% for RPBE-D3 and 17% for HSE06-D3. In 70 random cases, two searches that were at least as thorough as this one differed by over 0.05 eV in five (by up to 1.2 eV, or about 50%), and in a sixth only one of them found a minimum with the molecule whole. So a lower structure is missed in a few per cent or more. In 25 cases, 1.3 to 2 times the area moved the energy by 0.02 eV on average (1%), and 0.19 at most. In 27 cases on nine crystalline faces, a slab half as thick again moved it by 0.01 eV on average (1%) and 0.08 at most, but on rutile TiO₂(110) the thickness moved it by up to 0.3 eV (12%).", "adsorption_energy_eV": {"r²SCAN+rVV10": -0.97, "rev-vdW-DF2": -0.93, "RPBE-D3": -0.95, "HSE06-D3": -0.99, "ωB97M-V": -0.92}, "agreement": "The 5 functionals agree on the sign. They span 0.07 eV, or 7% of r²SCAN+rVV10's value.", "lower_product_from_another_start": {"about": "So in r²SCAN+rVV10 the whole adsorbate is at best metastable. The barrier to this wasn't calculated and may be high, and other products may lie lower.", "binding": "It has become C4H12N (with H from the slab, with no bond to the surface). Within the slab 1 O–H bond opened.", "energy_from_the_same_zero_eV": {"r²SCAN+rVV10": -1.07, "rev-vdW-DF2": -1.04, "RPBE-D3": -1.04, "HSE06-D3": -1.01, "ωB97M-V": -0.99}}, "log10_of_the_desorption_rate_per_s": {"about": "Only an estimate, which takes the binding energy for the barrier. Its prefactor of 1e16 per second is assumed, and could be off by two or three powers of ten. Each 0.1 eV of error in the energy is about another, and r²SCAN+rVV10 mostly binds too strongly, so the true rate is probably higher, and may lie outside the range. A reaction may come first.", "150 °C": {"r²SCAN+rVV10": 4, "range_over_the_functionals": [4, 5]}, "300 °C": {"r²SCAN+rVV10": 7, "range_over_the_functionals": [7, 8]}}, "in_r²SCAN+rVV10": {"geometry": {"about": "A bond here is a distance within 0.4 Å of the sum of two covalent radii, or 0.3 Å with H.", "binding": "No atom of it is within bonding distance of the surface. It accepts 1 hydrogen bond.", "hydrogen_bonds_ang": [{"surface O–H···N": 1.58}], "height_of_its_lowest_C_over_the_outermost_O_ang": 1.55, "its_most_changed_bonds_free_and_adsorbed_ang": {"C–N": [[1.455, 1.47], [1.455, 1.47]]}, "largest_move_in_the_slab_but_for_H_ang": {"O": 0.31}, "shortest_distance_to_its_periodic_images_ang": 7.07}, "parts_of_the_energy_eV": {"straining_the_slab": 0.24, "straining_the_adsorbate": 0.01, "joining_the_two_in_those_shapes": -1.22}, "rVV10's_term_within_the_whole_eV": -0.3, "bader_charges_e": {"net_on_the_adsorbate's_atoms": 0.11, "at_its_closest_bonds_before_and_after": {"surface H (which had bonds to 1 O)": [0.62, 0.62], "adsorbate N (which had bonds to 2 C and 1 H)": [-1.04, -1.06]}}, "dipole_of_the_free_adsorbate_debye": 0.85, "shift_of_the_vacuum_level_on_adsorption_eV": -0.49, "other_relaxed_structures": [{"binding": "No atom of it is within bonding distance of the surface. It donates 1 hydrogen bond and accepts 1 hydrogen bond.", "energy_from_the_same_zero_eV": -0.93}], "structure": {"about": "In Å, from the slab's nearest atom, with z along the outward normal.", "cell_ang": [[12.857, 0.0, 0.0], [-2.052, 12.692, 0.0], [0.0, 0.0, 29.0]], "adsorbate": ["C 1.74 -1.78 1.47", "C 0.27 -2.08 1.27", "N -0.52 -0.84 1.23", "C -1.96 -1.08 1.08", "C -2.73 0.23 1.11", "H 2.09 -1.10 0.69", "H 1.92 -1.32 2.44", "H 2.33 -2.69 1.41", "H 0.11 -2.59 0.31", "H -0.10 -2.76 2.05", "H -0.36 -0.33 2.10", "H -2.33 -1.77 1.85", "H -2.10 -1.58 0.12", "H -3.79 0.05 0.96", "H -2.60 0.73 2.07", "H -2.38 0.90 0.33"], "nearest_atoms_of_the_slab": ["H 0.00 0.00 0.00", "H 3.93 -0.38 -0.42", "O -0.03 -4.05 -1.81", "O 0.32 0.49 -0.86", "O -3.74 -0.90 -1.83", "H -2.19 3.50 -0.52", "O -2.57 1.44 -2.40", "O 4.05 0.58 -0.42", "O 1.10 -1.68 -2.27", "O 4.25 -2.77 -0.81", "O -3.11 3.51 -0.82", "O -1.25 -0.77 -2.65", "Si 1.01 -3.22 -2.73", "Si -2.71 -0.12 -2.80", "H 0.35 2.72 -0.47", "Si -3.37 2.84 -2.28", "H 5.16 -2.75 -0.48", "O -5.31 -2.64 -0.49", "Si 0.26 -0.29 -2.26", "Si -5.01 -1.90 -1.91", "O -2.61 -4.21 -2.26", "Si -1.29 -5.07 -1.90", "H -5.06 -3.57 -0.42", "O -1.63 -5.78 -0.48", "O 0.07 3.65 -0.51", "O 2.49 -3.83 -2.50"]}}, "orbital_levels_from_the_vacuum_eV": {"about": "A thin slab's edges differ from a thick crystal's, and may be those of either face. An empty level within 1.2 eV of the vacuum is left out.", "r²SCAN+rVV10": {"clean_slab_over_the_whole_zone": {"highest_filled": -8.31, "lowest_empty": -1.59}, "free_adsorbate": {"highest_filled": -5.28}, "with_the_adsorbate_on_the_mesh": {"highest_filled": -6.41, "shares_of_those_on_the_adsorbate": [0.77]}}, "HSE06": {"clean_slab_over_the_whole_zone": {"highest_filled": -9.17, "lowest_empty": -1.4}, "free_adsorbate": {"highest_filled": -6.04}, "with_the_adsorbate_on_the_mesh": {"highest_filled": -7.13, "shares_of_those_on_the_adsorbate": [0.78]}}}, "runs_below": "They are those on the slab with its adsorbate, and any that ran out of memory. The references' had like inputs, and are left out with their warnings. The first steps were stopped after six on purpose, which the DFT code can call a failure.", "run_times": ["relaxations with a learned potential, and not DFT (128 atoms): 25 s on one shared H100.", "search for poses with the learned potential PET-MAD-S 1.6.0 and D3 (128 atoms): 1,446 s on 16 vCPUs (AMD EPYC).", "r²SCAN+rVV10 first steps from several poses in the DFT code, 3 runs (128 atoms): 142 to 379 s each on 8 vCPUs (AMD EPYC).", "r²SCAN+rVV10 relaxation, 7 runs (128 atoms): 45 to 240 s each on 8 vCPUs (AMD EPYC).", "r²SCAN+rVV10 single point, 4 runs (128 atoms): 124 to 268 s each on 8 vCPUs (AMD EPYC).", "rev-vdW-DF2 and RPBE single points, 2 runs (128 atoms): 42 to 46 s each on 8 vCPUs (AMD EPYC).", "HSE06 single point, 2 runs (128 atoms): 13 to 18 s each on one H200.", "ωB97M-V single point, 2 runs (128 atoms): 18 to 24 s each on one H200."]}